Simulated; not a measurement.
{"formula": "InAl(BO3)2", "space_group": "R-3", "property": "dielectric response", "method": {"name": "r²SCAN perturbation theory, at 0 K", "program": "dft", "known_error": "In our tests against measurements, in r²SCAN, electronic permittivities of main-group and closed-shell compounds were typically 4% too high (65 crystals), and static ones under 20 were 4% off (85, mostly measured at room temperature)."}, "notes": ["The indices and the reflectance, at normal incidence, hold well below the gap and above the vibrations, and the polarisability is by Clausius and Mossotti's relation. A single permittivity is a mean over directions, and the single index and the reflectance follow from the mean electronic permittivity. The principal indices are listed lowest first, and the birefringence is their spread.", "Tensors have x along a and y in the plane of a and b, and a Born tensor is that of the atom at its site's listed position, with a row for each direction of the field.", "The listed frequencies are harmonic, at Γ and transverse, with each degenerate set given once. Stability away from Γ wasn't calculated.", "The remaining notes are on the crystal's structure and ground state.", "The gap in r²SCAN is typically 20 to 30% too narrow, by our tests."], "structure": {"cell": {"a": 4.647, "c": 14.637}, "sites": [["In", "3a", 0, 0, 0], ["Al", "3b", 0, 0, 0.5], ["B", "6c", 0, 0, 0.2421], ["O", "18f", 0.0233, 0.387, 0.9103]], "relaxed_in": "r²SCAN", "starting_structure": "a calculated one, made by putting other elements into a structure from the Materials Project or the Crystallography Open Database and relaxing it with the learned potential PET-OMat"}, "values": {"static_permittivity": 8.76, "electronic_permittivity": 3.27, "ionic_permittivity": 5.49, "refractive_index": 1.81, "principal_refractive_indices": [1.749, 1.837, 1.837], "birefringence": 0.088, "reflectance_below_the_gap": 0.083, "electronic_polarisability_Å3_per_formula_unit": 9.38, "static_permittivity_tensor": [[8.9, 0, 0], [0, 8.9, 0], [0, 0, 8.5]], "electronic_permittivity_tensor": [[3.38, 0, 0], [0, 3.38, 0], [0, 0, 3.06]], "born_charges_e": [{"site": "In", "mean": 3.45, "tensor": [[3.47, 0.18, 0], [-0.18, 3.47, 0], [0, 0, 3.41]]}, {"site": "Al", "mean": 3.27, "tensor": [[3.28, -0.02, 0], [0.02, 3.28, 0], [0, 0, 3.25]]}, {"site": "B", "mean": 2.22, "tensor": [[2.82, -0.26, 0], [0.26, 2.82, 0], [0, 0, 1.01]]}, {"site": "O", "mean": -1.86, "tensor": [[-1.9, -0.34, -0.27], [-0.46, -2.23, 0.19], [-0.22, 0.13, -1.45]]}], "infrared_active_frequencies_cm-1": [200, 217, 324, 414, 455, 465, 693, 721, 963, 1255], "permittivity_that_each_adds": [1.43, 1.21, 0.06, 0.07, 1.52, 0.27, 0.1, 0.27, 0.0, 0.57], "other_optical_frequencies_cm-1": [275, 374, 399, 502, 666, 756, 951, 1258], "highest_polar_longitudinal_frequency_cm-1": 1421}, "ground_state": {"method": "r²SCAN", "program": "dft", "energy_above_hull_meV_per_atom": 0, "magnetic_order": "none"}, "notes_on_the_results": {"notes": ["Of the 5.49 that the ions add to the mean permittivity, 1.52 comes from the vibration at 455 cm⁻¹ (kinetic energy 67% Al and 29% O), 1.43 from that at 200 cm⁻¹ (48% In and 40% O) and 1.21 from that at 217 cm⁻¹ (50% O and 45% In). The polar vibrations' mean frequency, weighted by what each adds and taken over inverse squares, is 276 cm⁻¹.", "The lowest optical vibration's kinetic energy is 48% In and 40% O, and the highest one's 76% B and 24% O.", "The structure's symmetry forbids piezoelectricity."]}, "run_times": {"this_property": ["r²SCAN DFPT Γ-point phonons, permittivity and Born charges with their ground state (10 atoms, 100 k-points, further k-points of its own for the field's response): 6 s on 16 vCPUs (AMD EPYC)."]}}